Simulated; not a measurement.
{"material": "amorphous SiO₂/largely crystalline HfO₂ with an oxide layer of Sn, at 10.9×10¹⁴ cations/cm²", "family": "thinner and thicker dipole layers between amorphous silica and largely crystalline hafnia", "design": {"dopant": "Sn", "codopant": null, "share": 50, "cations": 12}, "added_cations_1e14_per_cm2": {"Sn": 10.88}, "method": "Learned potentials made this structure. NEP89 quenched the two films, and PET-MAD relaxed them, and then, with every mass set to 25 u, melted the middle of the stack at 5000 K, held it at 3200 K for 4.5 ps, cooled it to 1400 K in 9 ps and then to 100 K, and relaxed it. r²SCAN at 500 eV (PAW, Γ point, dipole correction) then relaxed it for up to 12 steps, towards 0.12 eV/Å. Atoms tagged 0 stayed where the potentials put them, and those tagged 2 moved as one body. The undoped stacks' and crystalline oxides' values were calculated beforehand in the DFT code, with the same PAW files. A threshold shift is the vacuum step of a blank, which is the same stack with a layer of HfO₂, less this stack's. The blank's layer has as many cations as this one. What HSE06 adds to the blank is taken from a blank with eight. No cell was tested for whether bonds still join the silica to the hafnia.", "check_against_measurements": "At this dose the method failed its check. With La, Al and Y, mean shifts from the blank were 0.37 V off, where predicting no shift gives 0.29, though the three came out in the measured order. From the stack with no layer, which wasn't the check's zero, they were 0.20 V off. The measured values were interpolated or scaled from other doses, and the other elements and quantities are unchecked at this one. No measured shift was compared for Sn.", "limits": "There is no silicon channel, gate metal or fixed charge, and the layer was put at the interface by hand. The potentials have no explicit long-range electrostatics. PET-MAD's energies favour large dipoles more than r²SCAN's do, so it probably exaggerates differences between layers. The slab's free faces can set its gap. The melt's height is fixed by an assumed volume for each oxide, which the added thickness mostly repeats.", "note": "This is one small glass. Its step scatters from glass to glass by 0.6 to 1.2 V, depending on the layer, so only the mean of many is a prediction. A state's shares are as the DFT code divides it among the atoms, and another division would give other shares.", "zero_of_the_shifts": "The blank only adds HfO₂ to HfO₂, which should shift nothing, yet its vacuum step lies 0.41 ± 0.05 V from that of the stack with no layer, for an unknown cause. So the zero of these shifts is unsure by about that much, and those from the blank were mostly more negative than the measured ones.", "threshold_shift_of_all_cells_V": {"mean": 0.073, "standard_error": 0.07, "cells": 122, "mean_from_the_stack_with_no_layer": 0.473}, "r2SCAN": {"vacuum_step_hafnia_less_silica_eV": -1.901, "slab_gap_eV": 2.634, "highest_filled_state_shares": {"O": 0.96, "Si": 0.0, "Hf": 0.02, "Sn": 0.02}, "lowest_empty_state_shares": {"O": 0.59, "Si": 0.04, "Hf": 0.02, "Sn": 0.36}, "threshold_shift_V": 0.046, "largest_force_left_eV_per_angstrom": 0.323, "dopants": {"Sn": {"effective_coordination_number": 4.96, "oxygen_bond_angstrom": 2.029, "share_of_its_oxygens_on_Si": 0.36, "share_of_its_oxygens_on_Hf": 0.43}}, "Si_O_Si_bridges": 39, "oxygens_on_one_Si": 18, "O_O_bonds": 0}, "structure_from_the_learned_potentials": {"cell_angstrom": [10.5, 10.5, 31.0], "elements": "O O Si O O Si O Si Si O O O Si O O O O O O O O O O Si O O O O O Si Si O Si Si O O O O Si O O O O Si Si O Si Si Si O O Si Si O Si O O O Si O O O Si O Si O O Si O O O Si O O Hf O O O Hf O Hf O O O O O O Hf O O Hf O O O O O Hf O Hf O Hf O Hf O Hf Hf O Hf Hf Hf O Hf O O Hf O O Hf O Hf O Hf O O O O O O O O Hf Hf O Hf O O O O Hf O Hf O O O Sn O Sn Sn O O O Sn O O O Sn Sn O O O O O Sn O O Sn Sn O O O O Sn Sn O O O O O Sn O", "tags": "101110010000011110111100011001100101111000100010100000101101001000011010121221211211122112111121122211222212222121212122112212211112111222211212111111111111111111111111111111111111", "positions_angstrom": [[9.11, 0.148, 13.179], [4.267, 9.809, 8.891], [2.682, 0.695, 12.26], [9.199, 5.057, 13.271], [10.106, 2.631, 12.716], [1.011, 0.326, 6.844], [6.202, 9.382, 6.97], [8.757, 1.693, 13.022], [4.406, 6.244, 7.312], [1.91, 1.123, 5.742], [3.037, 5.492, 7.703], [6.726, 3.792, 5.283], [10.164, 8.204, 6.731], [1.093, 6.411, 9.998], [9.053, 4.175, 10.824], [6.273, 0.989, 17.522], [8.213, 2.313, 14.419], [7.624, 4.59, 7.701], [2.535, 8.583, 10.324], [5.062, 2.404, 15.059], [1.462, 10.344, 12.876], [2.57, 0.672, 10.594], [8.337, 10.475, 7.961], [10.288, 6.881, 9.272], [7.386, 8.302, 9.01], [2.003, 3.998, 9.491], [3.657, 7.219, 15.407], [5.408, 3.419, 7.564], [9.9, 5.67, 8.266], [2.989, 7.532, 11.526], [3.971, 8.202, 16.67], [10.489, 1.35, 7.549], [3.357, 1.663, 6.269], [1.881, 5.161, 10.608], [8.288, 2.269, 6.629], [9.46, 8.007, 13.876], [6.556, 4.435, 13.726], [2.52, 2.188, 12.938], [7.712, 7.874, 10.562], [9.252, 4.658, 5.779], [2.946, 2.609, 7.55], [0.332, 9.541, 6.118], [3.205, 5.945, 11.078], [2.288, 4.052, 7.878], [7.985, 3.82, 6.311], [8.599, 2.178, 9.265], [7.959, 3.014, 10.467], [4.647, 9.438, 7.35], [2.746, 9.976, 9.486], [0.233, 6.815, 6.096], [1.908, 10.267, 8.068], [6.268, 4.406, 8.554], [8.918, 1.454, 7.867], [4.84, 5.424, 5.947], [3.518, 5.592, 15.548], [10.433, 8.205, 8.345], [4.448, 7.879, 12.092], [6.578, 3.735, 9.985], [7.622, 9.087, 7.624], [9.277, 7.376, 10.452], [4.16, 0.255, 6.497], [5.475, 5.844, 8.521], [9.996, 4.146, 12.126], [4.175, 7.852, 7.103], [10.364, 5.351, 6.734], [8.543, 8.26, 6.571], [1.026, 4.237, 6.877], [5.874, 3.794, 15.059], [4.161, 0.149, 12.638], [4.233, 2.712, 5.353], [7.754, 2.068, 11.765], [5.255, 3.833, 5.968], [5.765, 2.617, 19.966], [6.714, 0.806, 25.657], [9.34, 7.763, 19.811], [6.718, 4.306, 25.667], [1.463, 0.804, 25.658], [7.913, 0.634, 21.142], [2.759, 9.546, 25.288], [5.284, 7.537, 17.505], [6.812, 6.207, 21.598], [9.485, 2.554, 23.898], [8.495, 5.962, 20.602], [2.926, 8.002, 17.962], [9.241, 10.219, 16.012], [9.156, 7.806, 25.71], [6.763, 6.052, 23.705], [6.784, 5.85, 17.361], [5.739, 4.347, 21.947], [6.759, 9.556, 23.7], [1.597, 5.969, 21.572], [0.196, 0.847, 22.013], [5.564, 7.823, 22.083], [8.642, 2.273, 18.96], [6.764, 2.562, 23.703], [0.504, 4.355, 18.203], [1.479, 6.21, 18.201], [1.511, 6.05, 23.705], [2.761, 2.55, 25.291], [6.715, 7.807, 25.659], [6.553, 9.605, 21.568], [7.072, 3.636, 16.254], [8.011, 9.552, 25.284], [4.231, 9.548, 23.898], [0.097, 0.804, 24.184], [8.012, 2.552, 25.288], [5.559, 0.837, 22.134], [8.012, 6.053, 25.29], [2.76, 6.048, 25.293], [0.096, 7.803, 24.184], [3.905, 7.8, 25.715], [4.398, 4.241, 20.098], [3.909, 4.298, 25.717], [1.842, 7.486, 12.681], [5.346, 7.8, 24.188], [0.515, 7.688, 22.125], [4.234, 6.05, 23.905], [9.463, 4.222, 19.892], [1.463, 7.8, 25.66], [0.1, 4.303, 24.188], [0.612, 0.701, 18.22], [1.567, 9.602, 21.624], [9.156, 0.8, 25.709], [9.483, 9.554, 23.892], [4.115, 9.756, 16.263], [3.904, 0.795, 25.711], [1.514, 2.56, 23.704], [2.99, 4.263, 21.67], [0.393, 2.51, 20.023], [2.676, 0.754, 21.376], [4.214, 7.69, 19.637], [5.35, 4.302, 24.192], [0.401, 4.389, 21.939], [1.814, 2.52, 21.508], [8.381, 3.494, 21.363], [4.236, 2.553, 23.904], [1.51, 9.551, 23.701], [9.159, 4.301, 25.711], [5.345, 0.8, 24.185], [7.752, 7.407, 18.345], [9.663, 0.774, 20.076], [1.467, 4.303, 25.666], [5.446, 6.155, 20.089], [9.484, 6.053, 23.901], [0.207, 9.581, 17.093], [5.098, 5.104, 15.729], [7.47, 6.252, 13.344], [0.799, 8.744, 13.737], [7.23, 9.215, 11.367], [6.727, 8.015, 13.868], [0.32, 6.178, 19.942], [8.176, 9.433, 14.532], [2.904, 2.943, 19.449], [2.329, 2.184, 16.303], [6.758, 9.351, 16.119], [6.826, 2.376, 21.645], [5.541, 0.528, 15.68], [7.99, 8.26, 21.252], [0.11, 7.764, 17.968], [8.068, 4.679, 18.379], [2.933, 4.731, 14.328], [7.961, 5.898, 15.533], [8.834, 4.069, 15.111], [8.728, 9.754, 18.846], [2.648, 5.322, 16.866], [6.852, 2.825, 18.245], [5.644, 9.327, 12.55], [6.476, 0.086, 13.944], [7.097, 6.596, 11.408], [1.361, 8.92, 15.624], [5.673, 9.241, 19.662], [6.96, 9.324, 18.062], [1.898, 3.055, 14.58], [0.147, 9.418, 20.228], [0.228, 3.779, 15.412], [5.476, 4.402, 18.211], [2.903, 5.921, 19.671], [2.916, 8.201, 21.007], [1.481, 2.58, 18.064], [1.003, 4.61, 11.868]]}, "structure_after_r2SCAN": {"cell_angstrom": [10.5, 10.5, 31.0], "elements": "O O Si O O Si O Si Si O O O Si O O O O O O O O O O Si O O O O O Si Si O Si Si O O O O Si O O O O Si Si O Si Si Si O O Si Si O Si O O O Si O O O Si O Si O O Si O O O Si O O Hf O O O Hf O Hf O O O O O O Hf O O Hf O O O O O Hf O Hf O Hf O Hf O Hf Hf O Hf Hf Hf O Hf O O Hf O O Hf O Hf O Hf O O O O O O O O Hf Hf O Hf O O O O Hf O Hf O O O Sn O Sn Sn O O O Sn O O O Sn Sn O O O O O Sn O O Sn Sn O O O O Sn Sn O O O O O Sn O", "tags": "101110010000011110111100011001100101111000100010100000101101001000011010121221211211122112111121122211222212222121212122112212211112111222211212111111111111111111111111111111111111", "positions_angstrom": [[9.283, 0.182, 13.198], [4.267, 9.809, 8.891], [2.764, 0.82, 12.143], [9.434, 5.14, 13.161], [10.243, 2.65, 12.596], [1.011, 0.326, 6.844], [6.202, 9.382, 6.97], [8.914, 1.738, 12.978], [4.406, 6.244, 7.312], [1.91, 1.123, 5.742], [3.037, 5.492, 7.703], [6.726, 3.792, 5.283], [10.164, 8.204, 6.731], [1.092, 6.402, 9.989], [9.14, 4.207, 10.755], [6.547, 1.24, 17.149], [8.444, 2.363, 14.393], [7.624, 4.59, 7.701], [2.431, 8.662, 10.264], [5.208, 2.66, 14.76], [1.442, 10.536, 12.61], [2.734, 0.781, 10.492], [8.337, 10.475, 7.961], [10.288, 6.881, 9.272], [7.386, 8.302, 9.01], [2.05, 4.0, 9.491], [3.805, 7.529, 15.077], [5.408, 3.419, 7.564], [9.9, 5.67, 8.266], [2.991, 7.63, 11.424], [4.129, 8.48, 16.367], [10.489, 1.35, 7.549], [3.357, 1.663, 6.269], [1.966, 5.198, 10.567], [8.288, 2.269, 6.629], [9.391, 8.062, 13.627], [6.861, 4.595, 13.52], [2.678, 2.329, 12.765], [7.77, 7.943, 10.54], [9.252, 4.658, 5.779], [2.946, 2.609, 7.55], [0.332, 9.541, 6.118], [3.256, 6.046, 11.0], [2.288, 4.052, 7.878], [7.985, 3.82, 6.311], [8.599, 2.178, 9.265], [8.009, 3.055, 10.456], [4.647, 9.438, 7.35], [2.758, 10.031, 9.451], [0.233, 6.815, 6.096], [1.908, 10.267, 8.068], [6.268, 4.406, 8.554], [8.918, 1.454, 7.867], [4.84, 5.424, 5.947], [3.699, 5.895, 15.199], [10.433, 8.205, 8.345], [4.488, 8.025, 11.832], [6.614, 3.758, 9.993], [7.622, 9.087, 7.624], [9.337, 7.45, 10.466], [4.16, 0.255, 6.497], [5.475, 5.844, 8.521], [10.126, 4.166, 12.021], [4.175, 7.852, 7.103], [10.364, 5.351, 6.734], [8.543, 8.26, 6.571], [1.026, 4.237, 6.877], [6.038, 4.037, 14.791], [4.167, 0.191, 12.669], [4.233, 2.712, 5.353], [7.866, 2.11, 11.767], [5.255, 3.833, 5.968], [6.005, 2.89, 19.587], [6.926, 1.161, 25.232], [9.729, 8.114, 19.698], [6.929, 4.66, 25.242], [1.675, 1.159, 25.233], [8.136, 0.933, 20.784], [2.971, 9.901, 24.864], [5.342, 7.69, 17.226], [7.073, 6.608, 21.191], [9.696, 2.908, 23.473], [8.807, 6.244, 20.341], [3.065, 8.338, 17.654], [9.022, 10.038, 16.079], [9.368, 8.16, 25.285], [6.974, 6.407, 23.281], [6.97, 6.176, 17.144], [6.044, 4.672, 21.515], [6.971, 9.91, 23.275], [1.909, 6.317, 21.18], [0.455, 1.219, 21.625], [5.716, 8.178, 21.628], [8.908, 2.514, 18.459], [6.975, 2.917, 23.279], [0.716, 4.7, 17.859], [1.728, 6.552, 17.861], [1.723, 6.405, 23.281], [2.973, 2.904, 24.867], [6.927, 8.162, 25.234], [6.749, 9.951, 21.128], [7.214, 3.862, 15.99], [8.222, 9.907, 24.859], [4.443, 9.903, 23.473], [0.309, 1.158, 23.759], [8.224, 2.906, 24.863], [5.775, 1.172, 21.716], [8.223, 6.407, 24.866], [2.972, 6.402, 24.868], [0.308, 8.157, 23.76], [4.116, 8.154, 25.291], [4.657, 4.56, 19.691], [4.121, 4.653, 25.293], [1.878, 7.627, 12.616], [5.557, 8.155, 23.763], [0.594, 8.028, 21.638], [4.446, 6.405, 23.48], [9.75, 4.573, 19.534], [1.675, 8.154, 25.236], [0.312, 4.658, 23.763], [0.758, 1.076, 17.782], [1.897, 9.981, 21.225], [9.368, 1.155, 25.284], [9.694, 9.909, 23.468], [4.127, 10.059, 15.977], [4.116, 1.149, 25.286], [1.726, 2.914, 23.28], [3.255, 4.622, 21.324], [0.67, 2.846, 19.612], [2.955, 1.125, 20.996], [4.504, 8.001, 19.28], [5.562, 4.657, 23.767], [0.665, 4.72, 21.534], [2.069, 2.895, 21.12], [8.76, 3.566, 20.891], [4.448, 2.907, 23.48], [1.721, 9.905, 23.277], [9.371, 4.656, 25.287], [5.557, 1.155, 23.761], [7.959, 7.723, 18.05], [9.887, 1.169, 19.747], [1.678, 4.657, 25.241], [5.777, 6.47, 19.643], [9.696, 6.407, 23.477], [0.304, 9.856, 16.909], [5.262, 5.381, 15.354], [7.756, 6.442, 13.252], [0.703, 8.957, 13.438], [7.32, 9.305, 11.333], [6.7, 8.078, 13.745], [0.624, 6.462, 19.606], [8.113, 9.493, 14.376], [3.135, 3.297, 19.093], [2.686, 2.526, 16.042], [6.612, 9.477, 15.862], [7.073, 2.705, 21.251], [5.584, 0.785, 15.409], [8.186, 8.532, 20.967], [0.295, 8.045, 17.736], [8.234, 4.956, 18.136], [3.058, 5.03, 14.002], [8.204, 6.097, 15.361], [9.011, 4.192, 14.962], [9.027, 10.027, 18.685], [2.84, 5.616, 16.522], [7.089, 3.082, 17.902], [5.67, 9.41, 12.435], [6.578, 0.264, 13.709], [7.165, 6.67, 11.367], [1.251, 9.256, 15.296], [5.958, 9.55, 19.225], [7.381, 9.678, 17.645], [2.112, 3.331, 14.331], [0.532, 9.843, 19.82], [0.399, 3.793, 15.272], [5.653, 4.66, 17.857], [3.207, 6.231, 19.295], [3.1, 8.436, 20.666], [1.693, 2.93, 17.701], [1.148, 4.615, 11.846]]}, "run_times": ["melt and quench of 2 cells with the learned potential PET-MAD, 64 runs (180 atoms): 2,368 to 6,278 s each on 4 vCPUs (AMD EPYC, Intel Xeon).", "r²SCAN relaxation, 126 runs (180 atoms): 95 to 953 s each on 16 vCPUs (AMD EPYC, Intel Xeon).", "HSE06 single point, 4 runs (180 atoms): 495 to 912 s each on 16 vCPUs (AMD EPYC, Intel Xeon)."]}